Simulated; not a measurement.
{"formula": "Na6ZnS4", "space_group": "P6_3mc", "property": "elastic stiffness", "method": {"name": "r²SCAN, from the stresses under strains of about 1% with the atoms relaxed, at 0 K", "program": "dft", "known_error": "In our tests of r²SCAN on semiconductors and insulators without moments, the bulk modulus was typically 6% from the measured one (167 crystals), and the shear modulus 4%, mostly too high (57)."}, "notes": ["The constants are the independent ones, in Voigt's notation, with x along a and y in the plane of a and b.", "The first three moduli are a polycrystal's, as Hill's means of Reuss's and Voigt's bounds, and they give the sound speeds and the Debye temperature. The hydrostatic bulk modulus is a single crystal's, in the limit of zero pressure. The minimum conductivity is Cahill's estimate of what vibrations alone would carry in the same solid fully disordered, at high temperature, and isn't the crystal's.", "An elastically stable crystal can still have unstable vibrations.", "The remaining notes are on the crystal's structure and ground state.", "The gap in r²SCAN is typically 20 to 30% too narrow, by our tests."], "structure": {"cell": {"a": 8.889, "c": 6.867}, "sites": [["Na", "6c", 0.1475, 0.8525, 0], ["Na", "6c", 0.4699, 0.5301, 0.327], ["Zn", "2b", "1/3", "2/3", 0.7101], ["S", "2b", "1/3", "2/3", 0.0549], ["S", "6c", 0.188, 0.812, 0.6033]], "relaxed_in": "r²SCAN", "starting_structure": "a calculated one from the Materials Project"}, "values": {"bulk_modulus_GPa": 34.4, "shear_modulus_GPa": 16.2, "young_modulus_GPa": 41.9, "poisson_ratio": 0.3, "elastically_stable": true, "elastic_constants_GPa": {"C11": 59.3, "C12": 29.5, "C13": 20.2, "C33": 53.1, "C44": 16.2}, "density_g_per_cm3": 2.34, "hydrostatic_bulk_modulus_GPa": 34.1, "bulk_modulus_bounds_GPa": [34.1, 34.6], "shear_modulus_bounds_GPa": [16.1, 16.2], "universal_anisotropy_index": 0.07, "bulk_over_shear_modulus": 2.13, "young_moduli_along_x_y_z_GPa": [42.4, 42.4, 43.9], "linear_compressibilities_along_x_y_z_per_TPa": [8.44, 8.44, 12.4], "longitudinal_sound_speed_km_per_s": 4.88, "transverse_sound_speed_km_per_s": 2.63, "mean_sound_speed_km_per_s": 2.93, "debye_temperature_K": 315, "minimum_lattice_thermal_conductivity_W_per_m_K": 0.73}, "ground_state": {"method": "r²SCAN", "program": "dft", "energy_above_hull_meV_per_atom": 0, "magnetic_order": "none"}, "run_times": {"this_property": ["r²SCAN relaxation in a fixed cell for the elastic constants, 5 runs (22 atoms, 80 k-points): from 14 s (2 steps) to 52 s (4 steps) on 16 vCPUs (AMD EPYC), summing to 2.6 min."]}}